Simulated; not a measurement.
{"formula": "Sr2Al2O5", "space_group": "Ima2", "property": "point defect", "of": {"defect": "Mg on Al's site", "site": ["Al", "4a", 0, 0, 0.4963]}, "method": {"name": "HSE06 supercell at one k-point, with the atoms held where r²SCAN left them after a search in PBEsol, and corrected for its size", "program": "VASP 6.6.1, with our DFT code for the band gap and the permittivities, and pydefect 0.10.1 for the correction", "known_error": "Only two deep acceptors' levels were checked, which were 0.06 and 0.13 eV deeper than measured; it binds localised holes less deeply than our study in r²SCAN, by up to 2 eV in the widest gaps."}, "notes": ["Charges from +1 to −1 were calculated, in a supercell of 90 atoms whose images lie 11.4 Å apart. There, at one mean-value k-point, away from Γ, VASP relaxed eleven defect structures with PBEsol, and then, with r²SCAN, the best at each charge that the defect held. A relaxation stops, often at its first step in the second functional, once it is predicted to gain under 4 meV more in the first or 8 meV in the second, and that gain is counted. One that runs out of steps may have up to 50 meV left. The size correction (after Kumagai and Oba) uses a static permittivity of 11 to 21 by axis. Of two sites it is on the one that is lowest at a charge of −1, by 0.78 eV in PBEsol. Its other charges were started only there, and on another site its levels may differ.", "Only the nearest neighbours are listed, so longer bonds may be left out.", "The remaining notes are on the crystal's structure and ground state.", "The gap in r²SCAN is typically 20 to 30% too narrow, by our tests."], "caution": "Some of these results are doubtful; see the notes after them.", "structure": {"cell": {"a": 14.867, "b": 5.547, "c": 5.423}, "sites": [["Sr", "8c", 0.1116, 0.0122, 0], ["Al", "4a", 0, 0, 0.4963], ["Al", "4b", 0.25, 0.572, 0.0237], ["O", "4b", 0.25, 0.6739, 0.33], ["O", "8c", 0.0072, 0.7478, 0.2474], ["O", "8c", 0.1414, 0.0489, 0.4858]], "relaxed_in": "r²SCAN", "starting_structure": "a calculated one from the Alexandria database"}, "values": {"host_band_gap_eV": 4.57, "stable_charges": [0, -1], "further_charges_may_be_stable": true, "transition_levels": [{"charges": "0/-1", "above_valence_band_eV": null, "below_conduction_band_eV": null}]}, "ground_state": {"method": "r²SCAN", "program": "our DFT code", "energy_above_hull_meV_per_atom": 52, "magnetic_order": "none"}, "notes_on_the_results": {"notes": ["VASP then ran HSE06 on two of the defect's structures and on the perfect cell, with the atoms held. Those are the states that were stable in r²SCAN or might become so, and the hybrid hasn't tested any other charge. The valence-band top is the perfect cell's highest level, moved by r²SCAN's step from its k-point to the true top, and the gap of 4.6 eV is HSE06's by our DFT code.", "As the Fermi level rises through the gap, the defect's charge goes from 0 to −1. (0/−1) isn't settled: at a charge of 0, the study in r²SCAN, with self-interaction taken out, traps its hole, and the hybrid binds it less than that study does, and by under 0.6 eV if at all, on a structure from that study. It isn't known whether the defect can turn positive.", "Counting from the valence-band top, the study from r²SCAN's energies, in the same gap, has (0/−1) at 1.16 eV. That study's energy at a charge of 0 isn't plain r²SCAN's, whose self-interaction tends to spread a carrier. The trapped hole's energy is taken from its orbital, as calculated in the same structure without that carrier.", "At a charge of −1, it has 6 O at 2.06 to 2.28 Å, where Al had 6 O at 1.94 to 2.12 Å.", "With self-interaction taken out, the study in r²SCAN traps a hole 1.16 eV from the valence-band top, at a charge of 0. Methods can differ by half an eV or more on such a carrier, even on one structure.", "These further numbers aren't settled. A state at a charge of 0 isn't counted, since a carrier is bound less than in r²SCAN with its self-interaction taken out. If it is counted, then by HSE06's own states, at 0 and −1, (0/−1) lies 0.58 eV above the valence-band top.", "No starting structure put a second hole into the first one's distortion, so a state with two may lie lower than any here, which would deepen its level or add one.", "HSE06 often makes so wide a gap too narrow, by a few tenths of an eV or, in the widest, by over 2 eV, so levels may lie further from one edge or both than is given, and one just inside the true gap may be missed."]}, "run_times": {"this_property": ["Our DFT code, r²SCAN single point (18 atoms, 36 k-points): 7 s on 4 vCPUs (AMD EPYC 9R45).", "Our DFT code, HSE06 single point (18 atoms, 32 k-points): 43 s on 16 vCPUs (Intel Xeon).", "Our DFT code, r²SCAN single point with band energies (18 atoms, 128 k-points, bands at 4 k-points): 37 s on 4 vCPUs (Intel Xeon Platinum 8259CL).", "Our DFT code, r²SCAN DFPT Γ-point phonons, permittivity and Born charges with their ground state (18 atoms, 36 k-points, further k-points of its own for the field's response): 77 s on 4 vCPUs (AMD EPYC).", "pydefect, finite-size charge corrections, 16 runs: 2 to 4 s each on 4 vCPUs (AMD EPYC), summing to 43 s.", "Its runs, timed or not, include those on the perfect crystal, and the semilocal search for the defect's structures."]}}